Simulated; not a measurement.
{"formula": "SrPtBr6", "space_group": "C2/c", "property": "Bader charges", "method": {"name": "r²SCAN+rVV10, with Bader's analysis of the density", "program": "our DFT code", "known_error": "In our tests on over 100 crystals, our DFT code's and VASP's mean charges of an element differed by 0.01 e in the median, and by about 0.3 e at most, in perchlorates, where our DFT code's match a calculation with all the electrons."}, "notes": ["A Bader charge is not an oxidation state: in a salt it's usually smaller, and in an alloy it also counts how the atoms share the space.", "Our own script averages the atoms' charges, and gives any maximum of the density on a bond between two like atoms of a non-metal or metalloid to those atoms.", "The values leave out spin–orbit coupling.", "The remaining notes are on the crystal's structure and ground state.", "In our tests on compounds of Rh, Ir, Pd, Pt or Au with oxygen or a halogen, the gap in r²SCAN+rVV10 was typically 30 to 50% narrower than HSE06's, which may itself be too wide."], "caution": "The crystal's structure or ground state is in some doubt; see the notes after the results.", "structure": {"cell": {"a": 9.888, "b": 8.863, "c": 10.704, "beta": 87.5}, "sites": [["Sr", "4e", 0, 0.0352, 0.25], ["Pt", "4c", 0.25, 0.25, 0], ["Br", "8f", 0.0168, 0.3182, 0.0751], ["Br", "8f", 0.1867, 0.2772, 0.7792], ["Br", "8f", 0.1855, 0.0203, 0.4985]], "relaxed_in": "r²SCAN+rVV10", "starting_structure": "a calculated one from the Alexandria database"}, "values": {"mean_charges_e": {"Sr": 1.62, "Pt": 0.65, "Br": -0.38}, "mean_basin_volumes_Å3": {"Sr": 19.5, "Pt": 16.0, "Br": 33.1}}, "ground_state": {"method": "r²SCAN+rVV10", "program": "our DFT code", "energy_above_hull_meV_per_atom": 0, "magnetic_order": "none"}, "notes_on_the_results": {"notes": ["The remaining notes are on the crystal's structure and ground state.", "The crystal's relaxation moved far from the starting structure."]}, "run_times": {"this_property": ["Our DFT code, r²SCAN+rVV10 single point with Bader charges (16 atoms, 96 k-points): 9 s on 16 vCPUs (AMD EPYC)."]}}